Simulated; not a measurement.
{"formula": "Tm", "space_group": "P6_3/mmc", "property": "relaxed structure and ground state", "method": {"name": "LDA", "program": "our DFT code", "in_general": "The crystal is relaxed with density functional theory in our DFT code, a plane-wave PAW code, using LDA, the local density approximation, with spin. DFT starts from a learned potential's guess (PET-MAD or PET-OMat) where that lies near the starting structure, and from the starting structure too where the guess goes far. A few collinear magnetic orders are tried wherever a moment survives, and the relaxation keeps the starting symmetry unless such an order lowers it. All this is at 0 K, for perfectly ordered crystals, without zero-point energy, spin–orbit coupling, a Hubbard U or long-range dispersion forces.", "caveats": ["Holding 4f in the core can leave false steps in formation energy against La and Lu, which keep it in the valence. We haven't measured them in LDA. A frozen 4f shell overstates the lanthanides' contraction. In our r²SCAN tests against measured cells, insulators' volumes were typically 2% too large with Pr or Nd and 1 to 2% too small with Dy to Tm, against 0.5% too large with Y, La or Lu.", "Our PAW files hold the 4f electrons of Tm in the core, as those of a trivalent ion, so its 4f moments and levels are left out unless a method treats that shell by name."]}, "notes": ["Tm is calculated as trivalent, with its 4f electrons held in the core, so their moment and levels are left out. Its PAW file is pslibrary's, regenerated by Quantum ESPRESSO 7.5's atomic code with an added f projector that was set by agreement with VASP.", "Holding 4f in the core can leave false steps in formation energy against La and Lu, which keep it in the valence. We haven't measured them in LDA. A frozen 4f shell overstates the lanthanides' contraction. In our r²SCAN tests against measured cells, insulators' volumes were typically 2% too large with Pr or Nd and 1 to 2% too small with Dy to Tm, against 0.5% too large with Y, La or Lu."], "structure": {"cell": {"a": 3.434, "c": 5.321}, "sites": [["Tm", "2c", "1/3", "2/3", 0.25]], "relaxed_in": "LDA", "starting_structure": "a measured one from the Crystallography Open Database", "before_relaxation": {"space_group": "P6_3/mmc", "cell": {"a": 3.543, "c": 5.571}, "sites": [["Tm", "2c", "1/3", "2/3", 0.25]]}}, "values": {"volume_Å3_per_atom": 27.16, "density_g_per_cm3": 10.33, "formation_energy_eV_per_atom": 0.0, "band_gap_eV": 0.0, "magnetic_order_without_4f_moments": "none"}, "measured": ["Measured at an unlisted temperature: a = 3.543 Å and c = 5.571 Å (Harris and Raynor, Journal of the Less-Common Metals 17, 336, 1969; COD 1540058). The relaxed volume is 10.3% smaller."], "notes_on_the_results": {"notes": ["Relaxed Tm: space group P6_3/mmc, 2 atoms in the primitive cell, 27.16 Å³ per atom, 10.33 g/cm³", "Neighbours: Tm has 12 Tm (6 at 3.32 and 6 at 3.43 Å) [anticuboctahedron].", "Formation energy: 0.000 eV per atom, from hcp Tm (space group P6_3/mmc).", "Magnetism: no moments. No lower state came from starting with parallel or opposed spins. Tm's 4f moment is left out, since its 4f electrons are held in the core.", "Band gap (LDA): none, so it is a metal. The density of states at the Fermi level, averaged over about 0.1 eV, is 1.64 per eV per atom."]}, "run_times": {"this_calculation": ["Our DFT code, LDA single point, 6 runs: from 2 s (2 atoms, 245 k-points, spin-polarised) to 14 s (4 atoms, 576 k-points, spin-polarised, light settings) on 4 vCPUs (AMD EPYC), summing to 40 s.", "Our DFT code, LDA relaxation, 2 runs (2 atoms, 6 steps): 13 s (1,764 k-points) and 17 s (4,693 k-points) on 4 vCPUs (AMD EPYC).", "Our DFT code, LDA single point with band energies (2 atoms, 1,152 k-points, bands at 304 k-points): 3 s on 4 vCPUs (AMD EPYC).", "Together these used 4.9 vCPU-minutes."]}}